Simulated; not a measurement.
{"formula": "BaPbCr2O8", "space_group": "C2/m", "property": "Bader charges", "method": {"name": "r²SCAN, with Bader's analysis of the density", "program": "our DFT code", "known_error": "In our tests on over 100 crystals, our DFT code's and VASP's mean charges of an element differed by 0.01 e in the median, and by about 0.3 e at most, in perchlorates, where our DFT code's match a calculation with all the electrons."}, "notes": ["Sites are numbered by element in the order of the structure's list, and are given only where an element's atoms differ by 0.05 e or more.", "A Bader charge is not an oxidation state: in a salt it's usually smaller, and in an alloy it also counts how the atoms share the space.", "Our own script averages the atoms' charges, and gives any maximum of the density on a bond between two like atoms of a non-metal or metalloid to those atoms.", "The values leave out spin–orbit coupling.", "The remaining notes are on the crystal's structure and ground state.", "The gap in r²SCAN is typically 20 to 30% too narrow, by our tests."], "structure": {"cell": {"a": 8.471, "b": 5.712, "c": 8.536, "beta": 92.68}, "sites": [["Ba", "2a", 0, 0, 0], ["Pb", "2c", 0, 0, 0.5], ["Cr", "4i", 0.4022, 0, 0.7405], ["O", "4i", 0.2863, 0, 0.5832], ["O", "4i", 0.3089, 0, 0.904], ["O", "8j", 0.0128, 0.2617, 0.7375]], "relaxed_in": "r²SCAN", "starting_structure": "a calculated one from the Open Quantum Materials Database"}, "values": {"mean_charges_e": {"Ba": 1.71, "Pb": 1.6, "Cr": 2.18, "O": -0.96}, "charges_of_unlike_sites_e": {"O1": -0.91, "O2": -0.95, "O3": -0.99}, "mean_basin_volumes_Å3": {"Ba": 25.5, "Pb": 21.6, "Cr": 7.3, "O": 17.4}}, "ground_state": {"method": "r²SCAN", "program": "our DFT code", "energy_above_hull_meV_per_atom": 55, "magnetic_order": "none"}, "notes_on_the_results": {"notes": ["The basins leave out 2% of the cell, where the density is under 0.001 electrons per bohr³."]}, "run_times": {"this_property": ["Our DFT code, r²SCAN single point with Bader charges (12 atoms, 243 k-points): 13 s on 16 vCPUs (Intel Xeon)."]}}